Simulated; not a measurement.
{"material": "amorphous SiO₂/largely crystalline HfO₂ with an oxide layer of 75% Al and 25% Zr", "family": "dipole layers between amorphous silica and largely crystalline hafnia", "design": {"dopant": "Al", "codopant": "Zr", "share": 25}, "added_cations_1e14_per_cm2": {"Al": 5.44, "Zr": 1.81}, "method": "Learned potentials made this structure. NEP89 quenched the two films, and PET-MAD relaxed them, and then, with every mass set to 25 u, melted the middle of the stack at 5000 K, held it at 3200 K for 4.5 ps, cooled it to 1400 K in 9 ps and then to 100 K, and relaxed it. r²SCAN at 500 eV (PAW, Γ point, dipole correction) then relaxed it for up to 12 steps, towards 0.12 eV/Å. Atoms tagged 0 stayed where the potentials put them, and those tagged 2 moved as one body. The undoped stacks' and crystalline oxides' values were calculated beforehand in the DFT code, with the same PAW files. A threshold shift is the vacuum step of a blank, which is the same stack with a layer of HfO₂, less this stack's.", "check_against_measurements": "This method missed its check: for six elements, differences between mean shifts were 0.32 V off, where 0.25 was allowed and predicting no change gives 0.44. That supports a large change's direction, and not its size. The other quantities are unchecked. Measured with Al alone, in other stacks: +40 mV for each 10¹⁴/cm² (Suarez-Segovia et al., IEEE Electron Device Letters), and +0.12 V for 0.56 nm of its oxide (Zheng et al., IEEE Transactions on Electron Devices, 2022). No measured shift was compared for Zr.", "limits": "There is no silicon channel, gate metal or fixed charge, and the layer was put at the interface by hand. The potentials have no explicit long-range electrostatics. PET-MAD's energies favour large dipoles more than r²SCAN's do, so it probably exaggerates differences between layers. The slab's free faces can set its gap. The melt's height is fixed by an assumed volume for each oxide, which the added thickness mostly repeats.", "note": "This is one small glass. Its step scatters from glass to glass by 0.6 to 1.2 V, depending on the layer, so only the mean of many is a prediction. A state's shares are as the DFT code divides it among the atoms, and another division would give other shares.", "zero_of_the_shifts": "The blank only adds HfO₂ to HfO₂, which should shift nothing, yet its vacuum step lies 0.26 ± 0.05 V from that of the stack with no layer, for an unknown cause. So the zero of these shifts is unsure by about that much, and those from the blank were mostly more negative than the measured ones.", "threshold_shift_of_all_cells_V": {"mean": 0.137, "standard_error": 0.077, "cells": 126, "mean_from_the_stack_with_no_layer": 0.397}, "r2SCAN": {"vacuum_step_hafnia_less_silica_eV": -1.026, "slab_gap_eV": 4.302, "highest_filled_state_shares": {"O": 0.94, "Si": 0.01, "Hf": 0.0, "Al": 0.04, "Zr": 0.0}, "lowest_empty_state_shares": {"O": 0.36, "Si": 0.0, "Hf": 0.5, "Al": 0.0, "Zr": 0.13}, "threshold_shift_V": -0.392, "largest_force_left_eV_per_angstrom": 0.101, "dopants": {"Al": {"effective_coordination_number": 4.01, "oxygen_bond_angstrom": 1.771, "share_of_its_oxygens_on_Si": 0.5, "share_of_its_oxygens_on_Hf": 0.41}, "Zr": {"effective_coordination_number": 4.88, "oxygen_bond_angstrom": 2.066, "share_of_its_oxygens_on_Si": 0.18, "share_of_its_oxygens_on_Hf": 0.82}}, "Si_O_Si_bridges": 41, "oxygens_on_one_Si": 14, "O_O_bonds": 0}, "structure_from_the_learned_potentials": {"cell_angstrom": [10.5, 10.5, 29.0], "elements": "O O O O O O Si O O O O O Si Si O O Si O O Si O O Si Si O O O Si O Si Si O O O O O Si O O O Si O O Si Si Si O Si Si Si Si Si O O Si Si O O O O O Si O O Si O O O O O O O Hf O Hf Hf O Hf Hf Hf O Hf O O O O O O O Hf Hf O Hf Hf O O O O Hf O O O Hf O O O O Hf O O O O O Hf O O O Hf Hf Hf O Hf O O O Hf Hf O O O O O O O O O O Hf Hf O O O Hf O Al O O Al Al O Al O Zr O Zr O O O O O O O O Al Al", "tags": "110111010000111101000011111101010110011010100010111110011111100110000001211121212222122121212111212211212112111221112111122221221122122221211122111111111111111111111", "positions_angstrom": [[7.107, 2.832, 11.601], [6.547, 2.733, 15.04], [5.738, 10.232, 6.46], [5.34, 6.014, 16.478], [5.56, 1.585, 12.804], [2.332, 2.006, 9.478], [6.43, 6.566, 7.689], [0.519, 7.59, 12.348], [1.25, 0.537, 7.574], [0.655, 1.933, 5.453], [3.642, 8.702, 6.899], [6.142, 5.999, 9.21], [7.286, 5.956, 11.956], [5.017, 6.55, 10.257], [10.06, 1.256, 9.234], [5.038, 1.896, 10.168], [0.728, 7.141, 8.09], [4.799, 9.354, 13.089], [9.621, 7.134, 5.543], [8.644, 1.46, 8.428], [10.139, 5.967, 7.847], [3.02, 0.403, 5.78], [3.799, 5.31, 12.809], [10.147, 2.134, 12.176], [7.054, 0.257, 10.855], [9.725, 3.186, 11.01], [1.09, 9.692, 10.897], [1.121, 6.643, 13.504], [0.461, 9.756, 5.348], [6.163, 1.531, 11.265], [0.999, 1.764, 8.61], [4.17, 5.508, 11.208], [2.16, 6.698, 7.437], [0.706, 7.408, 9.706], [7.957, 5.089, 10.713], [4.944, 6.432, 6.974], [1.363, 0.512, 5.957], [7.872, 2.68, 9.217], [9.251, 0.805, 12.135], [7.773, 0.113, 8.202], [3.675, 1.111, 9.737], [8.379, 9.39, 6.031], [1.855, 7.51, 14.747], [7.14, 9.61, 7.088], [4.124, 10.233, 6.838], [3.674, 7.267, 7.609], [10.139, 3.642, 15.985], [10.28, 2.947, 6.438], [0.202, 8.348, 10.937], [8.307, 10.063, 11.688], [1.883, 0.172, 11.889], [8.208, 3.52, 10.573], [9.802, 2.977, 13.525], [0.056, 8.493, 7.494], [9.87, 8.713, 6.041], [7.104, 1.449, 15.846], [1.178, 1.642, 12.007], [4.314, 6.478, 13.875], [6.607, 4.936, 13.002], [6.976, 6.27, 18.414], [8.675, 1.153, 15.831], [9.252, 5.818, 6.491], [8.962, 2.128, 6.976], [6.105, 7.047, 11.411], [0.145, 4.0, 14.49], [9.746, 4.379, 5.847], [3.961, 7.389, 9.204], [6.796, 8.162, 7.752], [7.65, 5.815, 6.896], [4.055, 0.388, 8.331], [0.745, 3.134, 7.753], [3.317, 0.314, 11.112], [5.224, 6.686, 22.122], [6.534, 1.251, 17.448], [5.343, 9.883, 17.098], [1.73, 0.604, 18.048], [5.224, 2.802, 23.595], [7.075, 8.075, 19.343], [3.474, 4.098, 23.225], [2.336, 9.729, 15.239], [1.724, 2.802, 23.598], [6.975, 9.349, 23.223], [10.474, 0.319, 21.837], [6.974, 2.848, 21.641], [4.248, 8.624, 15.581], [5.227, 8.054, 23.593], [5.224, 10.494, 23.647], [5.169, 1.563, 20.027], [3.472, 2.847, 21.64], [10.229, 2.817, 19.524], [3.474, 9.348, 23.223], [8.872, 9.039, 18.767], [6.972, 4.098, 23.225], [0.138, 8.153, 19.602], [3.292, 4.729, 19.263], [8.654, 1.54, 20.058], [3.474, 0.32, 21.833], [5.395, 9.296, 19.09], [8.722, 6.684, 22.123], [10.478, 8.099, 21.637], [1.615, 9.582, 19.454], [5.549, 3.707, 18.744], [10.474, 9.346, 23.224], [1.724, 1.838, 19.857], [3.475, 5.571, 21.836], [6.865, 8.523, 17.18], [8.44, 6.789, 12.634], [1.724, 6.684, 22.121], [3.777, 0.864, 14.979], [1.644, 3.432, 14.313], [6.74, 7.55, 14.705], [8.725, 8.053, 23.594], [8.724, 10.495, 23.652], [4.912, 5.592, 18.496], [1.385, 1.259, 15.872], [0.061, 5.59, 14.174], [10.475, 2.846, 21.643], [6.923, 2.311, 19.278], [9.102, 5.565, 18.298], [3.626, 2.875, 19.464], [1.914, 10.058, 13.382], [5.225, 1.435, 22.122], [3.475, 8.097, 21.638], [1.724, 5.244, 23.648], [5.224, 5.244, 23.65], [2.934, 2.71, 15.538], [1.724, 1.434, 22.125], [8.726, 2.803, 23.598], [4.246, 3.87, 13.478], [3.078, 2.156, 17.614], [8.72, 5.244, 23.651], [6.973, 5.57, 21.835], [1.821, 7.106, 20.06], [6.978, 8.099, 21.638], [1.724, 8.052, 23.592], [6.977, 0.322, 21.835], [1.725, 10.494, 23.65], [3.386, 8.36, 19.46], [10.473, 4.098, 23.227], [7.646, 9.458, 12.984], [3.468, 7.134, 17.874], [8.882, 6.79, 19.993], [8.726, 1.436, 22.126], [10.472, 5.57, 21.837], [5.181, 8.007, 14.032], [0.872, 9.5, 16.717], [8.352, 3.68, 18.705], [6.867, 6.882, 16.378], [6.005, 3.373, 13.459], [3.386, 9.94, 17.6], [5.108, 0.3, 13.912], [2.212, 5.64, 12.833], [9.546, 8.472, 16.716], [10.427, 1.576, 17.945], [3.39, 6.49, 15.921], [6.272, 0.131, 15.28], [9.486, 8.507, 14.822], [0.205, 4.583, 18.955], [0.072, 7.121, 17.886], [8.593, 6.509, 16.514], [5.109, 6.951, 20.002], [9.168, 8.939, 10.853], [3.121, 4.608, 16.224], [10.179, 1.906, 16.232], [8.192, 8.035, 13.786]]}, "structure_after_r2SCAN": {"cell_angstrom": [10.5, 10.5, 29.0], "elements": "O O O O O O Si O O O O O Si Si O O Si O O Si O O Si Si O O O Si O Si Si O O O O O Si O O O Si O O Si Si Si O Si Si Si Si Si O O Si Si O O O O O Si O O Si O O O O O O O Hf O Hf Hf O Hf Hf Hf O Hf O O O O O O O Hf Hf O Hf Hf O O O O Hf O O O Hf O O O O Hf O O O O O Hf O O O Hf Hf Hf O Hf O O O Hf Hf O O O O O O O O O O Hf Hf O O O Hf O Al O O Al Al O Al O Zr O Zr O O O O O O O O Al Al", "tags": "110111010000111101000011111101010110011010100010111110011111100110000001211121212222122121212111212211212112111221112111122221221122122221211122111111111111111111111", "positions_angstrom": [[7.115, 2.834, 11.592], [6.546, 2.71, 14.95], [5.738, 10.232, 6.46], [5.358, 6.018, 16.335], [5.544, 1.567, 12.725], [2.339, 2.024, 9.458], [6.43, 6.566, 7.689], [0.518, 7.613, 12.3], [1.25, 0.537, 7.574], [0.655, 1.933, 5.453], [3.642, 8.702, 6.899], [6.142, 5.999, 9.21], [7.277, 5.956, 11.923], [5.006, 6.542, 10.239], [10.061, 1.259, 9.233], [5.048, 1.937, 10.117], [0.728, 7.141, 8.09], [4.789, 9.32, 12.963], [9.621, 7.134, 5.543], [8.644, 1.46, 8.428], [10.139, 5.967, 7.847], [3.02, 0.403, 5.78], [3.77, 5.272, 12.724], [10.161, 2.137, 12.131], [7.07, 0.284, 10.774], [9.736, 3.21, 10.984], [1.114, 9.71, 10.84], [1.109, 6.64, 13.433], [0.461, 9.756, 5.348], [6.17, 1.542, 11.206], [0.999, 1.764, 8.61], [4.165, 5.458, 11.134], [2.16, 6.698, 7.437], [0.724, 7.408, 9.694], [7.938, 5.089, 10.676], [4.944, 6.432, 6.974], [1.363, 0.512, 5.957], [7.871, 2.678, 9.212], [9.256, 0.816, 12.07], [7.773, 0.113, 8.202], [3.684, 1.139, 9.717], [8.379, 9.39, 6.031], [1.854, 7.492, 14.671], [7.14, 9.61, 7.088], [4.124, 10.233, 6.838], [3.674, 7.267, 7.609], [10.104, 3.643, 15.93], [10.28, 2.947, 6.438], [0.215, 8.373, 10.895], [8.314, 10.081, 11.611], [1.901, 0.177, 11.851], [8.213, 3.528, 10.559], [9.818, 2.959, 13.488], [0.056, 8.493, 7.494], [9.87, 8.713, 6.041], [7.107, 1.412, 15.727], [1.192, 1.648, 11.97], [4.301, 6.447, 13.762], [6.616, 4.936, 12.974], [6.992, 6.25, 18.243], [8.681, 1.129, 15.715], [9.252, 5.818, 6.491], [8.962, 2.128, 6.976], [6.071, 7.042, 11.409], [0.13, 4.017, 14.443], [9.746, 4.379, 5.847], [3.961, 7.389, 9.204], [6.796, 8.162, 7.752], [7.65, 5.815, 6.896], [4.055, 0.388, 8.331], [0.745, 3.134, 7.753], [3.338, 0.34, 11.088], [5.229, 6.638, 21.972], [6.537, 1.204, 17.318], [5.342, 9.843, 16.948], [1.728, 0.586, 17.939], [5.228, 2.754, 23.446], [7.08, 8.028, 19.202], [3.478, 4.05, 23.076], [2.344, 9.69, 15.189], [1.729, 2.755, 23.448], [6.98, 9.301, 23.073], [10.479, 0.271, 21.687], [6.978, 2.8, 21.491], [4.277, 8.572, 15.448], [5.231, 8.006, 23.444], [5.228, 10.446, 23.498], [5.182, 1.518, 19.883], [3.476, 2.799, 21.491], [10.226, 2.8, 19.382], [3.479, 9.3, 23.073], [8.873, 9.011, 18.659], [6.976, 4.05, 23.076], [0.149, 8.113, 19.457], [3.312, 4.698, 19.129], [8.658, 1.505, 19.916], [3.479, 0.272, 21.684], [5.369, 9.238, 18.923], [8.726, 6.636, 21.974], [10.482, 8.051, 21.487], [1.647, 9.532, 19.311], [5.564, 3.672, 18.611], [10.479, 9.298, 23.075], [1.73, 1.798, 19.724], [3.48, 5.523, 21.686], [6.905, 8.514, 17.038], [8.451, 6.804, 12.543], [1.728, 6.636, 21.971], [3.797, 0.834, 14.876], [1.642, 3.489, 14.3], [6.74, 7.545, 14.577], [8.729, 8.005, 23.444], [8.728, 10.447, 23.503], [4.925, 5.542, 18.33], [1.39, 1.256, 15.754], [0.039, 5.6, 14.102], [10.479, 2.798, 21.494], [6.931, 2.277, 19.148], [9.117, 5.523, 18.122], [3.642, 2.85, 19.329], [1.93, 10.044, 13.327], [5.23, 1.387, 21.973], [3.48, 8.05, 21.489], [1.728, 5.196, 23.499], [5.228, 5.196, 23.5], [2.964, 2.677, 15.44], [1.728, 1.386, 21.975], [8.73, 2.756, 23.448], [4.237, 3.834, 13.377], [3.093, 2.124, 17.491], [8.725, 5.196, 23.502], [6.977, 5.522, 21.686], [1.818, 7.052, 19.909], [6.982, 8.051, 21.488], [1.728, 8.005, 23.442], [6.981, 0.274, 21.685], [1.729, 10.446, 23.501], [3.385, 8.292, 19.331], [10.478, 4.05, 23.077], [7.634, 9.47, 12.889], [3.467, 7.106, 17.728], [8.886, 6.739, 19.838], [8.73, 1.388, 21.976], [10.476, 5.523, 21.688], [5.181, 7.968, 13.892], [0.832, 9.502, 16.618], [8.355, 3.653, 18.571], [6.883, 6.868, 16.245], [6.008, 3.359, 13.376], [3.358, 9.936, 17.361], [5.099, 0.257, 13.794], [2.187, 5.624, 12.75], [9.517, 8.464, 16.592], [10.433, 1.557, 17.817], [3.395, 6.444, 15.799], [6.284, 0.098, 15.146], [9.49, 8.543, 14.698], [0.21, 4.569, 18.838], [0.067, 7.104, 17.735], [8.605, 6.494, 16.348], [5.12, 6.89, 19.851], [9.186, 8.966, 10.78], [3.243, 4.556, 16.15], [10.185, 1.888, 16.109], [8.191, 8.053, 13.686]]}, "run_times": ["melt and quench of 2 cells with the learned potential PET-MAD, 64 runs (165 atoms): 2,112 to 6,407 s each on 4 vCPUs (AMD EPYC, Intel Xeon).", "r²SCAN relaxation, 128 runs (165 atoms): 99 to 1,020 s each on 16 vCPUs (AMD EPYC, Intel Xeon).", "HSE06 single point, 3 runs (165 atoms): 383 to 416 s each on 16 vCPUs (AMD EPYC)."]}